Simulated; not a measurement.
{"formula": "Ga4SnS7", "space_group": "Pc", "property": "point defect", "of": {"defect": "S on Sn's site"}, "method": {"name": "r²SCAN supercell at one k-point, searched from several starting structures in PBEsol, corrected for its size, and set against HSE06's band edges", "program": "VASP 6.6.1, with our DFT code for the band edges and the permittivity, and pydefect 0.10.1 for the correction"}, "notes": ["Charges from +2 to −2 were calculated, in a supercell of 48 atoms whose images lie 9.7 Å apart. There, at one mean-value k-point, away from Γ, VASP relaxed 20 defect structures with PBEsol, and then, with r²SCAN, the best at each charge that the defect held. A relaxation stops, often at its first step in the second functional, once it is predicted to gain under 4 meV more in the first or 8 meV in the second, and that gain is counted. One that runs out of steps may have up to 50 meV left. The size correction (after Kumagai and Oba) uses a static permittivity of 8 to 21 by axis.", "The remaining notes are on the crystal's structure and ground state.", "The gap in r²SCAN is typically 20 to 30% too narrow, by our tests."], "caution": "Some of these results are doubtful; see the notes after them.", "values": {"host_band_gap_eV": 3.24, "stable_charges": [2, 1, 0, -2], "transition_levels": [{"charges": "+2/+1", "above_valence_band_eV": 0.02, "below_conduction_band_eV": 3.22}, {"charges": "+1/0", "above_valence_band_eV": 0.37, "below_conduction_band_eV": 2.87}, {"charges": "0/-2", "above_valence_band_eV": 1.58, "below_conduction_band_eV": 1.66}], "formation_energy_with_fermi_level_at_valence_band_top_eV": {"+2": 1.53, "+1": 1.55, "0": 1.92, "-1": 3.7, "-2": 5.09}, "formation_energy_with_fermi_level_in_mid_gap_eV": 1.85, "growth_for_these_energies": {"favours_the_defect": "most", "chemical_potentials_from_elements_at_0_K_eV": {"S": -0.28, "Sn": -0.91}, "in_equilibrium_with": ["solid Ga₂S₃ from the Materials Project", "solid SnS₂ from the Materials Project"]}, "opposite_growth": {"chemical_potentials_from_elements_at_0_K_eV": {"S": -1.03, "Sn": 0.0}, "in_equilibrium_with": ["elemental Sn", "solid GaS from the Materials Project"], "adds_to_formation_energy_eV": 1.67}, "unpaired_electrons": {"+2": 0, "+1": 1, "0": 0, "-2": 0}, "capture_of_a_carrier": {"charge_before": -1, "captures": "hole", "zero_phonon_line_eV": 1.78, "relaxation_energy_eV": 1.41, "mean_phonon_energy_meV": 11, "huang_rhys_factor": 133.5, "classical_barrier_to_nonradiative_capture_eV": 0.02, "emission_peak_if_radiative_eV": null, "emission_width_at_300_K_eV": null}}, "structure": {"cell": {"a": 7.31, "b": 6.42, "c": 12.515, "beta": 106.36}, "sites": [["Ga", "2a", 0, 0.0605, 0], ["Ga", "2a", 0.2491, 0.4251, 0.508], ["Ga", "2a", 0.3703, 0.2469, 0.2424], ["Ga", "2a", 0.5044, 0.0726, 0.0022], ["Sn", "2a", 0.8489, 0.3677, 0.1984], ["S", "2a", 0.0916, 0.0642, 0.1915], ["S", "2a", 0.2163, 0.2435, 0.9294], ["S", "2a", 0.3629, 0.4198, 0.6924], ["S", "2a", 0.4771, 0.2628, 0.4367], ["S", "2a", 0.6029, 0.0608, 0.1935], ["S", "2a", 0.7325, 0.2586, 0.9565], ["S", "2a", 0.9626, 0.2702, 0.4358]], "relaxed_in": "r²SCAN", "starting_structure": "a measured one from the Crystallography Open Database"}, "ground_state": {"method": "r²SCAN", "program": "our DFT code", "energy_above_hull_meV_per_atom": 0, "magnetic_order": "none"}, "notes_on_the_results": {"notes": ["Aligned by the mean electrostatic potential, HSE06's valence-band top lies 0.30 eV below r²SCAN's, and its conduction-band bottom 0.25 eV above r²SCAN's, whose gap is 2.69 eV with the supercell's settings. These values leave out spin–orbit coupling, which hardly changes the ground state's gap. Unless it is said below, a deep level stays put while those edges move, so its depth changes by that edge's shift.", "The level (0/−2) takes more than one electron at once (negative U), and there the charge −1 lies 0.19 eV higher.", "At a charge of +2, it has 4 S at 2.10 to 2.62 Å, where Sn had 4 S at 2.65 to 2.99 Å, and lies 0.8 Å off the site. At a charge of +1, with one unpaired electron and 76% of the atoms' spin on two S, it has 3 S at 2.09 to 2.92 Å, where Sn had 4 S at 2.65 to 2.99 Å (of which 1 S is now 3.22 Å away), and lies 0.6 Å off the site. At a charge of 0, it has 2 S at 2.06 to 2.12 Å, where Sn had 4 S at 2.65 to 2.99 Å (of which 2 S are now 3.45 to 3.88 Å away), and lies 1.3 Å off the site. At a charge of −2, it has 1 S at 2.06 Å and 1 Ga at 2.38 Å, where Sn had 4 S at 2.65 to 2.99 Å (of which 3 S are now 3.39 to 3.74 Å away), and lies 1.3 Å off the site, and one Ga atom has moved 0.8 Å towards the defect's site.", "At a charge of −1 the defect can capture a hole from the valence-band top, which frees 1.78 eV. The atoms then move, by 7.4 amu^½ Å in mass-weighted distance, and give 1.41 eV to phonons, so the emission peaks at 0.37 eV. Of that relaxation, 0.15 eV is the correction for the cell's size, mostly for the ions' polarisation beyond it. The motion and its forces are only those within the cell. By the forces that set off that motion, the phonons' mean energy is 11 meV, and so the Huang–Rhys factor is 134. That makes the band 0.29 eV wide at half its height in the cold, and 0.64 eV at 300 K. The two states' parabolas cross 0.02 eV up, which is the classical barrier to capture without light. Any error in HSE06's gap passes into these energies. This capture is at the level (0/−1), 1.78 eV above the valence-band top and 1.46 eV below the conduction-band bottom. That isn't among the levels above, since the state at a charge of −1 misses being stable by 0.19 eV where it comes nearest. In that state, with one unpaired electron and 86% of the atoms' spin on two S, it has 2 S at 2.08 to 2.80 Å, where Sn had 4 S at 2.65 to 2.99 Å (of which 2 S are now 3.62 to 4.00 Å away), and lies 1.4 Å off the site. Stiff modes rule the phonons' mean energy, so the Huang–Rhys factor is a lower bound. By these energies so much of what the capture frees goes to phonons that it would hardly give light, so its peak and width are only for information. The hole is taken from its band's edge, though by this method it first traps itself in this crystal, by perhaps 0.30 eV, which would lower the zero-phonon line by as much. In our tests in GaN, this method's emission peaks were 0.15 to 0.9 eV too low.", "At a charge of +2 at least one starting structure didn't settle, or rearranged the whole cell, and is left out. That near the valence-band top, and at so high a charge, (+2/+1) may not lie in the gap at all, given the error of the correction for the cell's size.", "With the Fermi level less than 0.70 eV below the conduction-band bottom its energy is below zero, so it would form until it had pushed the Fermi level back.", "The level (+2/+1) lies inside r²SCAN's own valence band, and would leave the gap if it moved with that edge to HSE06's. By this method, the last hole at a charge of +2 and +1 is bound hardly more deeply, if at all, than one that traps itself in the perfect crystal, which gains perhaps 0.30 eV with its self-interaction avoided. So it may belong or pass to the host, and those charges may not be stable. Only the nearest neighbours are listed, so longer bonds may be left out. HSE06 often makes so wide a gap too narrow, by a few tenths of an eV or, in the widest, by over 2 eV, so levels may lie further from one edge or both than is given, and one just inside the true gap may be missed. The edges' error also passes into the formation energies of charged states, and of those with a shallow or localised carrier."], "on_the_method": {"known_error": "This sort of defect wasn't checked systematically, but donors' levels deeper than 0.1 eV were 0.4 eV from measured ones on average, and anion vacancies' 0.6 eV; formation energies were 0.5 eV off for Schottky and Frenkel pairs, nearly all in halides, and a like calculation of neutral oxygen vacancies was 0.8 eV off."}}, "run_times": {"this_property": ["Our DFT code, r²SCAN single point (24 atoms, 24 k-points): 23 s on 4 vCPUs (AMD EPYC).", "Our DFT code, HSE06 single point with band energies (24 atoms, 24 k-points, bands at 2 k-points): 3.1 min on 32 vCPUs (AMD EPYC).", "Our DFT code, r²SCAN single point with band energies (24 atoms, 36 k-points, bands at 4 k-points): 13 s on 16 vCPUs (AMD EPYC).", "Our DFT code, r²SCAN DFPT Γ-point phonons, permittivity and Born charges with their ground state (24 atoms, 36 k-points, further k-points of its own for the field's response): 2.8 min on 16 vCPUs (AMD EPYC).", "pydefect, finite-size charge corrections, 20 runs: 2 to 3 s each on 4 vCPUs, summing to 43 s.", "Its runs, timed or not, include those on the perfect crystal, and any on an element, but not those behind its hull of competing phases."]}}